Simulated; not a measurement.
{"formula": "Mo2Cr", "space_group": "P-3m1", "property": "electric field gradients and quadrupole couplings", "method": {"name": "r²SCAN", "program": "dft", "known_error": "In our tests on 74 crystals, none a known magnet or with a U, 83 quadrupole couplings lay typically 10% from the measured ones, but small ones can be far off, and in four salts with nearly degenerate d orbitals Fe's Mössbauer splittings were mostly 1.6 to 3 times too large."}, "notes": ["The gradients are for atoms at rest. Vzz is the tensor's principal value of largest size. A coupling is the size of eQVzz/h, for the isotope's tabulated quadrupole moment Q (Stone, IAEA, INDC(NDS)-0833, 2021).", "The gradients are those of the magnetic state, whose order, uneven filling of the orbitals or slight distortion can give a site a gradient or an asymmetry that the structure's symmetry forbids. Where it makes a site's atoms differ, the largest is given. An NQR line leaves out the hyperfine field of that order, which would split it.", "The remaining notes are on the crystal's structure and ground state.", "r²SCAN puts the magnetic metals Cr, Fe and Co too low in energy beside many of their compounds, so one that has been made can seem unstable, most of all where that element is among its competing phases.", "r²SCAN can give a metal moments that are too large, or that the real one lacks, and can choose the wrong order."], "caution": "Some of these results are doubtful; see the notes after them.", "values": {"sites": {"Mo": {"Vzz_1e21_V_per_m2": 0.4, "asymmetry": 0.0, "isotope": "95Mo", "quadrupole_coupling_size_MHz": 0.212, "highest_NQR_line_MHz": 0.064}, "Cr": {"Vzz_1e21_V_per_m2": 0.22, "asymmetry": 0.0, "Vzz_axis": "along c (towards a neighbouring Cr)", "isotope": "53Cr", "quadrupole_coupling_size_MHz": 0.793, "highest_NQR_line_MHz": 0.396}}}, "structure": {"cell": {"a": 4.382, "c": 2.668}, "sites": [["Mo", "2d", "1/3", "2/3", 0.3431], ["Cr", "1a", 0, 0, 0]], "relaxed_in": "r²SCAN", "starting_structure": "a calculated one from the Alexandria database"}, "ground_state": {"method": "r²SCAN", "program": "dft", "energy_above_hull_meV_per_atom": 106, "magnetic_order": "antiferromagnetic"}, "notes_on_the_results": {"notes": ["At Cr, a coarser mesh of k-points changes the gradient by 9%.", "By Löwdin's projections, Cr's d orbitals hold 4.99 electrons, and dxy + dx²−y² − (dxz + dyz)/2 − dz² is 0.00, with z along the axis of Vzz. These counts move charge from anions to cations, so they compare only between sites with like neighbours, and to about 0.03 electron. A positive imbalance makes Vzz more positive, but uneven p orbitals, which aren't counted, often outweigh it.", "At Mo, a coarser mesh of k-points may change the gradient by up to a quarter, or by 0.04 × 10²¹ V/m² where it is small."]}, "run_times": {"this_property": ["r²SCAN single point with electric field gradients, 2 runs (6 atoms, spin-polarised): 23 s (2,304 k-points) and 30 s (4,500 k-points) on 16 vCPUs (Intel Xeon).", "r²SCAN single point (6 atoms, 972 k-points, spin-polarised): 45 s on 4 vCPUs (Intel Xeon).", "Together these used 17 vCPU-minutes."]}}